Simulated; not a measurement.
{"formula": "TiSi2", "space_group": "Cmcm", "property": "a calculation that gave no result", "of": {"calculation": "a search for hops in a learned potential", "settings": {"ion": "Si", "by": "vacancy"}}, "method": {"name": "a search for hops in a learned potential, for the crystal as relaxed in r²SCAN", "program": "UPET 0.3.1, and the DFT code"}, "structure": {"cell": {"a": 3.526, "b": 13.509, "c": 3.567}, "sites": [["Ti", "4c", 0, 0.1032, 0.25], ["Si", "4c", 0, 0.4417, 0.25], ["Si", "4c", 0, 0.7504, 0.25]], "relaxed_in": "r²SCAN", "starting_structure": "a calculated one from the Materials Project"}, "ground_state": {"method": "r²SCAN", "program": "dft", "energy_above_hull_meV_per_atom": 0, "magnetic_order": "none"}, "notes_on_the_results": {"notes": ["No barrier is given for Si by vacancies in all three directions, since the lowest path that was found between Si's own sites needs a hop of 3.13 Å, while Ti's lie 2.58 Å from them, so that a cycle of jumps through those, which isn't tried, may be lower. So DFT had no sound path to calculate. The search ran in the learned potential PET-MAD, in a supercell of 54 atoms that repeats every 8.6 Å, with the crystal's lattice held. The vacancy and its saddles were then relaxed again in a cell of 324 atoms (17.2 Å), whose energies are given. The vacancy is lowest at Si1. It is 0.59 eV higher at Si2. Energies are counted from the vacancy's lowest form. The vacancy's lowest hops are one from Si1 to Si1, of 2.38 Å in the bc plane, with its saddle at 0.26 eV; one from Si2 to Si2, of 2.51 Å along ⟨101⟩, at 1.24 eV; one from Si1 to Si2, of 3.13 Å in the ab plane, at 1.79 eV; one from Si1 to Si2, of 3.15 Å in the bc plane, at 1.96 eV. Of 10 candidate hops, 4 were followed to a saddle. As the potential relaxes them, without DFT, the hops that it followed to a saddle cross the crystal in all three directions at 1.79 eV, which fails a check and may be far off. That figure doesn't count as a value. Every barrier, place, length and energy here, but the perfect crystal's, comes from structures that the learned potential relaxed and DFT didn't. In the supercell the potential has 0.27 eV for the saddle that limits its own easiest path, and on the same structures, with no atom moved, a second potential, PET-OMat, has 0.34 eV."]}, "run_times": {"this_calculation": ["The learned potential PET-MAD, relaxations and nudged elastic bands for a vacancy's hops (53 atoms, at least 4 paths, minima and saddles relaxed again with 323 atoms): 5.0 min on 16 vCPUs (AMD EPYC)."]}}